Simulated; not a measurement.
{"formula": "C12H24MgO2", "space_group": "P-1", "property": "effective masses", "method": {"name": "r²SCAN+rVV10 without spin–orbit coupling or phonons, as the bare bands' conductivity masses, averaged over each edge's carriers at 300 K", "program": "The DFT code and BoltzTraP2 26.3.1"}, "notes": ["A carrier's mass is the harmonic mean over directions.", "The distance to the next band is the least at one k-point, among the states within 0.1 eV of the edge.", "A density-of-states mass gives the effective density of states at 300 K, and can lie under the conductivity mass where a band isn't parabolic.", "Values are capped at 50 mₑ. A heavier mass is only rough, and the interpolation's noise can make it far too light.", "Coordinates of k are in the reciprocal axes of the conventional cell.", "The remaining notes are on the crystal's structure and ground state.", "The gap in r²SCAN+rVV10 is typically 20 to 30% too narrow, by our tests."], "caution": "Some of these results are doubtful; see the notes after them.", "values": {"electron_mass_mₑ": 3.3, "electron_masses_by_direction_mₑ": {"at 13° from [110]": 2.4, "at 12° from [1−10]": 3.1, "at 8° from the normal to the ab plane": 6.4}, "electron_density_of_states_mass_mₑ": 4.1, "effective_density_of_conduction_states_at_300_K_per_cm3": 2.1e+20, "conduction_bottom_at": "near k = (0, 0.17, 0)", "distance_to_the_next_conduction_band_eV": 0.0, "hole_mass_mₑ": 21, "hole_masses_by_direction_mₑ": {"at 6° from c": 8.3, "at 6° from b": "over 50", "at 6° from the normal to the bc plane": "over 50"}, "hole_density_of_states_mass_mₑ": 11, "effective_density_of_valence_states_at_300_K_per_cm3": 9.6e+20, "valence_top_at": "zone-boundary point k = (0.5, 0, 0.5)", "distance_to_the_next_valence_band_eV": 0.32}, "structure": {"cell": {"a": 7.225, "b": 7.734, "c": 11.6, "alpha": 86.19, "beta": 81.33, "gamma": 70.58}, "sites": [["Mg", "2i", 0.2162, 0.1607, 0.2326], ["H", "2i", 0.052, 0.571, 0.1449], ["H", "2i", -0.076, 0.9592, 0.3618], ["H", "2i", 0.0675, 0.3548, 0.6235], ["H", "2i", 0.0623, 0.9235, 0.0776], ["H", "2i", 0.1451, 0.2264, 0.8133], ["H", "2i", 0.137, 0.6109, 0.569], ["H", "2i", 0.136, 0.7007, 0.9055], ["H", "2i", 0.1895, 0.5609, 0.3261], ["H", "2i", 0.1811, 0.1942, 0.4641], ["H", "2i", 0.1737, 0.3251, 0.0128], ["H", "2i", 0.2825, 0.7506, 0.5903], ["H", "2i", 0.2661, 0.8257, 0.8092], ["H", "2i", 0.1581, 0.8535, 0.4112], ["H", "2i", 0.282, 0.7369, 0.0934], ["H", "2i", 0.3619, 0.2895, 0.4062], ["H", "2i", 0.312, -0.0024, 0.9578], ["H", "2i", 0.3921, 0.4189, 0.8553], ["H", "2i", 0.3497, 0.3541, 0.6696], ["H", "2i", 0.3975, 0.3182, 0.0541], ["H", "2i", 0.3883, 1.029, 0.6233], ["H", "2i", 0.4704, 0.1106, 0.8866], ["H", "2i", 0.5268, 0.4576, 0.6101], ["H", "2i", 0.4303, 0.8762, 0.4336], ["H", "2i", 0.537, 0.5577, 0.7982], ["C", "2i", 0.0118, 0.6999, 0.1906], ["C", "2i", 0.052, 0.6728, 0.3174], ["C", "2i", 0.0703, 0.8555, 0.3423], ["C", "2i", 0.1371, 0.8173, 0.1377], ["C", "2i", 0.2239, 0.6425, 0.6286], ["C", "2i", 0.222, 0.7021, 0.8199], ["C", "2i", 0.3144, 0.1696, 0.3986], ["C", "2i", 0.3005, 0.2341, 0.0534], ["C", "2i", 0.4007, 0.5289, 0.7931], ["C", "2i", 0.3881, 0.479, 0.6686], ["C", "2i", 0.4127, 0.07, 0.9746], ["C", "2i", 0.4736, -0.0013, 0.4383], ["O", "2i", 0.0932, 0.7092, 0.7345], ["O", "2i", 0.1719, 0.9066, 0.235]], "relaxed_in": "r²SCAN+rVV10", "starting_structure": "a measured one from the Crystallography Open Database"}, "ground_state": {"method": "r²SCAN+rVV10", "program": "dft", "energy_above_hull_meV_per_atom": 224, "magnetic_order": "none"}, "notes_on_the_results": {"notes": ["Holes, whose edge lies at the zone-boundary point k = (0.5, 0, 0.5): 8.26 mₑ at 6° from c, 64 at 6° from b and 150 at 6° from the normal to the bc plane, with a harmonic mean of 21.0. Their density-of-states mass, with all bands and valleys, is 11.4 mₑ. At the edge's own wavevector, the next band lies 0.58 eV lower. Among the states within 0.1 eV of the edge, that vertical distance falls to about 0.32 eV.", "The remaining notes are on the crystal's structure and ground state.", "The crystal's relaxation moved far from the starting structure.", "Its volume ends 8% smaller than in the measured structure from which it began. The calculation leaves out thermal and zero-point expansion."], "on_the_method": {"known_error": "We have no test on bands as narrow as its electrons' and holes', whose masses depend strongly on the functional, and whose real carriers often hop as small polarons."}}, "run_times": {"this_property": ["r²SCAN+rVV10 single point with band energies, 7 runs (78 atoms, 18 k-points): from 11 s (bands at 1 k-point) to 74 s (bands at 262 k-points) on 16 vCPUs (AMD EPYC), summing to 5.2 min.", "BoltzTraP2, band interpolation and Boltzmann transport (78 atoms, 6 bands, 582 irreducible k-points): 28 s on 4 vCPUs (AMD EPYC).", "Together these used 86 vCPU-minutes."]}}